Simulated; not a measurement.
{"formula": "Hf4TiZn3", "space_group": "P4/mmm", "property": "relaxed structure and formation energy", "method": {"name": "r²SCAN", "program": "dft", "known_error": "On alloys and other crystals with few anions or none in our tests, it missed measured formation enthalpies by 0.05 eV per atom and volumes by 1.5% on average. Its competing phases and elements may have used any of our builds. Put on one zero, their energies agreed within 0.13 meV per atom in nine of ten, but about one magnetic run in fifty ended in another state."}, "notes": ["A learned potential took the relaxation's first steps, and DFT finished it. No distortion of lower symmetry was looked for, except any that an order of spins or orbitals brings, so the crystal may be unstable against one.", "The values with spin–orbit coupling rest on a further run, with no atom moved and the spins started along c. All the others leave it out.", "The hull is built from a list of measured and predicted phases of these elements, in the same method. Most of those were relaxed by a learned potential and then loosely by DFT, which in a few left the potential's cell as it was.", "In our tests the cohesive energies of 22 transition metals missed by 0.4 eV per atom on average, and a compound carries its elements' errors in proportion.", "The states at the Fermi level are averaged over about 0.1 eV.", "A label such as Hf1 counts that element's sites, in the structure's order.", "The formation energy is relative to hcp Hf, ω-Ti (lower in r²SCAN than its usual form) and hcp Zn.", "Our list of phases has no other structure of this formula, so none was compared.", "r²SCAN can give a metal moments that are too large, or that the real one lacks, and can choose the wrong order."], "structure": {"cell": {"a": 3.293, "c": 13.536}, "sites": [["Hf", "2g", 0, 0, 0.1325], ["Hf", "2g", 0, 0, 0.3786], ["Ti", "1c", 0.5, 0.5, 0], ["Zn", "1d", 0.5, 0.5, 0.5], ["Zn", "2h", 0.5, 0.5, 0.2562]], "relaxed_in": "r²SCAN", "before_relaxation": {"source": "a calculated one from the Alexandria database", "space_group": "P4/mmm", "cell": {"a": 3.247, "c": 14.077}, "sites": [["Hf", "2g", 0, 0, 0.1324], ["Hf", "2g", 0, 0, 0.3782], ["Ti", "1c", 0.5, 0.5, 0], ["Zn", "1d", 0.5, 0.5, 0.5], ["Zn", "2h", 0.5, 0.5, 0.2569]]}}, "values": {"formation_energy_eV_per_atom": -0.17, "energy_above_hull_meV_per_atom": 47, "cohesive_energy_eV_per_atom": 4.49, "band_gap_eV": 0.0, "states_at_fermi_level_per_eV_per_atom": 0.66, "unenhanced_sommerfeld_coefficient_mJ_per_K2_per_mol_of_atoms": 1.55, "density_g_per_cm3": 10.84, "volume_Å3_per_atom": 18.35, "magnetic_order": "antiferromagnetic", "kind_of_order_is_decided_in_this_method": true, "net_moment_μB_per_formula_unit": 0.0, "formation_energy_with_spin_orbit_eV_per_atom": -0.174, "band_gap_with_spin_orbit_eV": 0.0, "states_at_fermi_level_with_spin_orbit_per_eV_per_atom": 0.64, "dimensions_of_bonding": 3, "is_polar": false, "nearest_neighbours_Å": {"Hf–Zn": 2.85, "Hf–Ti": 2.94}, "neighbours": {"Hf1": "4 Zn at 2.87 Å, 4 Ti at 2.94 Å and 6 Hf (4 at 3.29, 1 at 3.33 and 1 at 3.59 Å)", "Hf2": "8 Zn (4 at 2.85 and 4 at 2.86 Å) and 6 Hf (5 at 3.29 and 1 at 3.33 Å)", "Ti": "8 Hf at 2.94 Å and 4 Ti at 3.29 Å", "Zn1": "8 Hf at 2.85 Å and 6 Zn (4 at 3.29 and 2 at 3.30 Å)", "Zn2": "8 Hf (4 at 2.86 and 4 at 2.87 Å) and 5 Zn (4 at 3.29 and 1 at 3.30 Å)"}, "shortest_distances_of_other_pairs_Å": {"Ti–Zn": 3.47}, "lowest_mixture_of_other_formulas": [{"formula": "Hf2Zn", "space_group": "I4/mmm", "share_of_atoms": 0.75, "formation_energy_eV_per_atom": -0.202, "structure_is_from": "the Materials Project"}, {"formula": "TiZn", "space_group": "P4/mmm", "share_of_atoms": 0.25, "formation_energy_eV_per_atom": -0.263, "structure_is_by_analogy": true}], "energy_above_that_mixture_meV_per_atom": 47}, "run_times": {"relaxation_and_ground_state": ["The learned potential PET-MAD, first guess at the structure, which DFT may not use (8 atoms): 12 s on 4 vCPUs (AMD EPYC).", "r²SCAN single point, 17 runs: from 11 s (8 atoms, 64 k-points, spin-polarised) to 67 s (8 atoms, 676 k-points, spin-polarised) on 4 vCPUs (AMD EPYC), summing to 9.9 min.", "r²SCAN single point, 6 runs (spin-polarised): from 15 s (16 atoms, 128 k-points, light settings) to 34 s (16 atoms, 324 k-points) on 16 vCPUs (AMD EPYC), summing to 2.6 min.", "r²SCAN relaxation, 4 runs (spin-polarised): from 17 s (8 atoms, 256 k-points, 5 steps) to 60 s (16 atoms, 128 k-points, 6 steps) on 16 vCPUs, summing to 2.4 min.", "r²SCAN single point with band energies (16 atoms, 324 k-points, bands at 87 k-points, spin-polarised): 46 s on 16 vCPUs (AMD EPYC).", "r²SCAN single point with density of states (16 atoms, 147 k-points, 1,176-point k-mesh for the density of states, spin-polarised): 41 s on 16 vCPUs (AMD EPYC).", "r²SCAN+SOC single point with density of states (16 atoms, 147 k-points, 1,176-point k-mesh for the density of states): 2.2 min on 16 vCPUs (AMD EPYC).", "Together these used 3.0 vCPU-hours."]}}